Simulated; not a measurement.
{"formula": "Ag2Cu2Cl7", "space_group": "C2/m", "property": "band gap", "method": {"name": "HSE06, without phonons or spin–orbit coupling", "program": "dft", "known_error": "In our tests on 44 magnetic insulators of 3d metals, HSE06 missed the measured gap, mostly an edge of absorption, by 0.7 eV on average, and was usually too wide."}, "notes": ["Whether the gap is direct is judged in the zone of the magnetic cell, which is twice as large as the crystal's primitive cell and folds its bands.", "HSE06 can hold up moments and open a false gap in a compound of more than divalent copper that is really a metal.", "The remaining notes are on the crystal's structure and ground state.", "r²SCAN binds monovalent Cu in halides too weakly against divalent Cu and the metal, by 0.3 to 0.5 eV for each Cu atom in our tests against measurement. So it makes the real CuCl, CuBr and CuI unstable, and halides with less Cu too stable.", "Without a U, r²SCAN+rVV10 can turn an insulating oxide or halide with moments into a metal.", "r²SCAN+rVV10 can give a metal moments that are too large, or that the real one lacks, and can choose the wrong order."], "caution": "The crystal's structure or ground state is in some doubt; see the notes after the results.", "structure": {"cell": {"a": 7.359, "b": 11.379, "c": 6.332, "beta": 92.31}, "sites": [["Ag", "4g", 0, 0.3007, 0], ["Cu", "4i", 0.284, 0, 0.3711], ["Cl", "2c", 0, 0, 0.5], ["Cl", "4i", 0.4175, 0, 0.7351], ["Cl", "8j", 0.2444, 0.1872, 0.2448]], "relaxed_in": "r²SCAN+rVV10", "starting_structure": "a calculated one from the Alexandria database"}, "values": {"band_gap_eV": 0.42, "gap_type": "indirect", "least_direct_gap_eV": 0.47, "sizes_of_the_largest_moments_within_atomic_spheres_μB": {"Cu": 0.63, "Ag": 0.2, "Cl": 0.17}}, "ground_state": {"method": "r²SCAN+rVV10", "program": "dft", "energy_above_hull_meV_per_atom": 95, "band_gap_eV": 0.0, "magnetic_order": "antiferromagnetic"}, "notes_on_the_results": {"notes": ["The remaining notes are on the crystal's structure and ground state.", "In its magnetic order, a distortion strains the crystal by up to 2.7% and shifts atoms by up to 0.07 Å, which is averaged out in the structure that is given."]}, "run_times": {"this_property": ["HSE06 single point with band energies, 4 runs (22 atoms, 24 k-points, spin-polarised): from 59 s (bands at 7 k-points) to 1.7 min (bands at 9 k-points) on 32 vCPUs (Intel Xeon), summing to 5.6 min.", "PBEsol+U single point, 2 runs (22 atoms, 9 k-points, spin-polarised): 18 to 23 s each on 4 vCPUs (Intel Xeon).", "PBEsol+U search for the lowest filling of the orbitals (22 atoms, 9 k-points, spin-polarised, light settings): 57 s on 4 vCPUs (Intel Xeon).", "Together these used 3.1 vCPU-hours."]}}